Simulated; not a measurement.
{"formula": "LiAlTe2", "space_group": "I-42d", "property": "point defect", "of": {"defect": "Mg on Li's site"}, "method": {"name": "HSE06 supercell at one k-point, with the atoms held where r²SCAN+rVV10 left them after a search in PBEsol, and corrected for its size", "program": "VASP 6.6.1, with our DFT code for the band gap and the permittivities, and pydefect 0.10.1 for the correction"}, "notes": ["Charges from +1 to −1 were calculated, in a supercell of 48 atoms whose images lie 11.6 Å apart. There, at one mean-value k-point, away from Γ, VASP relaxed twelve defect structures with PBEsol, and then, with r²SCAN+rVV10, the best at each charge that the defect held. A relaxation stops, often at its first step in the second functional, once it is predicted to gain under 4 meV more in the first or 8 meV in the second, and that gain is counted. One that runs out of steps may have up to 50 meV left. The size correction (after Kumagai and Oba) uses a static permittivity of 7.4 to 8.0 by axis.", "This Mg has its usual valence at a charge of +1, so at −1 the last electrons may be trapped on the host's atoms beside it, or lie in its own 3s shell. Only the nearest neighbours are listed, so longer bonds may be left out.", "The remaining notes are on the crystal's structure and ground state.", "The gap in r²SCAN+rVV10 is typically 20 to 30% too narrow, by our tests.", "With spin–orbit coupling a gap in r²SCAN+rVV10 is usually too narrow, so it needn't be nearer the real one than the gap without."], "caution": "Some of these results are doubtful; see the notes after them.", "values": {"host_band_gap_eV": 3.08, "stable_charges": [1, -1], "transition_levels": [{"charges": "+1/-1", "above_valence_band_eV": 2.68, "below_conduction_band_eV": 0.4}]}, "structure": {"cell": {"a": 6.35, "c": 11.766}, "sites": [["Li", "4a", 0, 0, 0], ["Al", "4b", 0, 0, 0.5], ["Te", "8d", 0.2669, 0.25, 0.125]], "relaxed_in": "r²SCAN+rVV10", "starting_structure": "a measured one from the Crystallography Open Database"}, "ground_state": {"method": "r²SCAN+rVV10", "program": "our DFT code", "energy_above_hull_meV_per_atom": 0, "magnetic_order": "none"}, "notes_on_the_results": {"notes": ["VASP then ran HSE06 on four of the defect's structures and on the perfect cell, with the atoms held. Those are the states that were stable in r²SCAN or might become so, and the hybrid hasn't tested any other charge. The valence-band top is the perfect cell's highest level, moved by r²SCAN's step from its k-point to the true top, and the gap of 3.1 eV is HSE06's by our DFT code. These values leave out spin–orbit coupling, which narrows the ground state's gap by 0.22 eV.", "As the Fermi level rises through the gap, the defect's charge goes from +1 to −1. (+1/−1) lies 2.68 eV above the valence-band top and 0.40 eV below the conduction-band bottom. It takes more than one electron at once (negative U), and there the charge 0 lies 0.25 eV higher.", "Counting from the valence-band top, the study from r²SCAN+rVV10's energies, in the same gap, has (+1/−1) at 2.67 eV.", "At a charge of +1, it has 4 Te at 2.81 Å, where Li had 4 Te at 2.75 Å. At a charge of −1, it has 4 Te at 2.78 to 2.91 Å and 1 Al at 2.87 Å, where Li had 4 Te at 2.75 Å, and lies 0.3 Å off the site, and one Al atom has moved 1.8 Å towards the defect's site.", "At a charge of −1 at least one starting structure didn't settle, or rearranged the whole cell, and is left out.", "HSE06 often makes so wide a gap too narrow, by a few tenths of an eV or, in the widest, by over 2 eV, so levels may lie further from one edge or both than is given, and one just inside the true gap may be missed."], "on_the_method": {"known_error": "Twenty donors' levels were 0.13 eV from measured ones on average, but the eight deeper than 0.1 eV were 0.3 off and the worst 1.2."}}, "run_times": {"this_property": ["Our DFT code, r²SCAN single point, 2 runs (8 atoms): 8 s (36 k-points) and 10 s (200 k-points) on 4 vCPUs (AMD EPYC).", "Our DFT code, r²SCAN single point with band energies, 2 runs (8 atoms, 36 k-points): 7 s (bands at 10 k-points) and 14 s (bands at 49 k-points) on 4 vCPUs (AMD EPYC).", "Our DFT code, HSE06 single point with band energies (8 atoms, 75 k-points, bands at 4 k-points): 49 s on 16 vCPUs (AMD EPYC).", "Our DFT code, r²SCAN single point with band energies (8 atoms, 75 k-points, bands at 4 k-points): 7 s on 4 vCPUs (AMD EPYC).", "Our DFT code, r²SCAN DFPT Γ-point phonons, permittivity and Born charges with their ground state (8 atoms, 75 k-points, further k-points of its own for the field's response): 36 s on 16 vCPUs (AMD EPYC).", "pydefect, finite-size charge corrections, 18 runs: 2 to 3 s each on 4 vCPUs, summing to 51 s.", "Its runs, timed or not, include those on the perfect crystal, and the semilocal search for the defect's structures."]}}